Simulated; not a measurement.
{"formula": "Sc6As5S", "space_group": "C2/m", "property": "optical response and colour of a metal", "method": {"name": "r²SCAN", "program": "dft", "known_error": "In our tests on 21 metals, its reflectance near 633 nm missed the measured one by 4 percentage points in the median, but by 19 to 28 in copper, TiN and AuAl₂, and in an earlier test by 38 in VN."}, "notes": ["The spectrum is that of independent particles, without local fields or spin–orbit coupling. The free electrons' damping isn't calculated, but taken as 0.1 eV. The transitions between bands are smeared by 0.1 eV, and their lifetimes, which would smooth peaks and dips, are left out.", "A reflectance is a flat surface's at normal incidence, and the colour is that of its mirror reflection in daylight. They and ε are means over polarisations. The film is free-standing and has that mean ε, and the sunlight is AM1.5G. The sphere is far smaller than the wavelength, and a value for a range is a mean over photon energy.", "The lowest plasmon is taken as the first energy at which ε₁ rises through zero with an ε₂ under 2, or under 5 if that zero is sharp. The strongest peak of energy loss can lie far higher."], "structure": {"cell": {"a": 6.658, "b": 11.524, "c": 6.654, "beta": 109.48}, "sites": [["Sc", "4i", 0.2503, 0, 0.751], ["Sc", "8j", 0.2498, 0.3334, 0.7498], ["As", "2a", 0, 0, 0], ["As", "4g", 0, 0.3333, 0], ["As", "4h", 0, 0.1667, 0.5], ["S", "2d", 0, 0.5, 0.5]], "relaxed_in": "r²SCAN", "starting_structure": "a calculated one from the Alexandria database"}, "values": {"unscreened_plasma_energy_of_free_electrons_eV": 3.39, "polarisation_of_plasmon_and_onset": "none, as they are those of the mean ε", "lowest_plasmon_eV": 0.82, "interband_onset_eV": null, "width_of_clear_window_above_plasmon_eV": 0.0, "reflectance_percent": {"450 nm": 39, "550 nm": 40, "633 nm": 39, "650 nm": 38}, "permittivity_at_633_nm": {"ε1": 10, "ε2": 11}, "interband_ε2": {"0.5 eV": 0.9, "0.75 eV": 1.0, "1 eV": 3.3, "1.25 eV": 7.7, "1.5 eV": 9.3, "2 eV": 11, "3 eV": 11, "5 eV": 8.4}, "colour_CIELAB": {"L*": 69, "a*": -1, "b*": 1, "C*": 1}, "sunlight_absorbed_by_an_opaque_piece_percent": 60, "daylight_through_a_10_nm_film_percent": 34, "width_of_hyperbolic_range_eV": 0.0, "absorption_of_a_small_sphere_in_water_um2_per_um3": {"400 to 700 nm": 12, "700 to 1350 nm": 4.8}, "mean_interband_ε2_from_800_to_2500_nm": 4.5}, "ground_state": {"method": "r²SCAN", "program": "dft", "energy_above_hull_meV_per_atom": 0, "magnetic_order": "none"}, "notes_on_the_results": {"notes": ["With the transitions between bands, the lowest plasmon lies at 0.82 eV, where the mean ε₁ rises through zero and ε₂, with the free electrons' part, is 3.8. With such a loss a zero counts only if its width is under a fifth of its energy, and this one's width is 0.16 eV, which depends on the assumed damping.", "Up to 8 eV, the mean ε₂ of the transitions between bands has a local peak of 12 at 2.3 eV. It is already over 1 at 0.3 eV, the lowest energy that is looked at, so no onset is given. But it falls under 1 higher up. Counting only energies below 5 eV, it stays there longest from 0.49 eV, and that stretch ends at 0.75 eV. It is over 1 at the plasmon, so no clear window, in which it would stay under 1, opens there.", "Between 0.5 and 5 eV, a small sphere of it in water absorbs with its most prominent peak at 0.76 eV, where its cross-section for each volume is 22 μm² per μm³ and ε is −3.4 + 3.6i for the polarisation that absorbs most. By 5 eV that cross-section has risen further, to 56. The sphere's plasmon needs ε₁ near −3.5 and a small ε₂.", "From 6.08 eV to 6.37 eV, ε₁ is negative for one polarisation and positive for another, and that is the widest of several such stretches. But to count as hyperbolic it has to be larger in size than ε₂ in both, and no such range is 0.05 eV wide. Within that stretch it comes nearest at 6.17 eV, where ε is −0.09 + 6.1i at 47° from a and 0.09 + 6.2i at 27° from c."]}, "run_times": {"this_property": ["r²SCAN single point with independent-particle optics (12 atoms, 256 k-points, 100 empty bands): 38 min on 16 vCPUs (AMD EPYC)."]}}